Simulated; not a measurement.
{"title": "The residual resistivity of amorphous W80C20", "composition, at.%": {"W": 80.0, "C": 20.0}, "series": ["The residual resistivity of amorphous W–C"], "method": "The Kubo–Greenwood formula, summed by our own script on the levels and velocities of plane-wave PAW DFT in VASP 6.6.1, in r²SCAN, PBEsol and LDA, all on structures that PBEsol relaxed at 520 eV on 2×2×2 k-points. Each method has one self-consistent run on each cell, on 8 other inequivalent k-points, at 400 eV, with a Gaussian smearing of 0.1 eV and the PBE PAW datasets C and W. The runs have no spin, and no moments were tried. A periodic cell conducts perfectly by itself, so each one's conductivity, as a mean over directions, was summed with an added scattering rate η of 0.1 to 0.5 eV (a Lorentzian's half width), and fitted to 1/(ρ + aη) + cη. The result is the cells' mean ρ, and the extrapolation is our own. The atoms are at rest, so it leaves out phonons, as well as grain boundaries, surfaces, spin–orbit coupling and localisation beyond the cell.", "structures found by": "Three glasses of 140 atoms in a cube were quenched on the learned potential PET-MAD-XS, which has no spin, with every mass set to 40 u. Each random packing was held at 4200 K for 4 ps, cooled to 1260 K at a fixed volume, in 20 ps, and then further at zero pressure. The learned potential PET-MAD relaxed its atoms, and PBEsol then relaxed those and its volume. That is a far faster quench than any real one, and a deposited film may be less dense, differently ordered, partly crystalline or of several phases.", "our tests": "We haven't tested the size of the glass's cell, or the speed of its quench.", "lab check": "This method missed its lab check on glasses. r²SCAN (or PBEsol, for one with moments) was off by a factor of 1.5 on average, where our limit for passing is 1.35, against the measured resistivities of 14 amorphous alloys of transition metals with Si, Al or N. It was too low for 12 of them, and sevenfold too low for the richest in Si. It also put two of Ti with Si in the wrong order, among three pairs that differ only in composition. All were of two elements, only one had N, and none had Cu, Ru, Rh, Ir, B, C, O or two transition metals.", "results": {"r²SCAN": {"the residual resistivity, in µΩ·cm": 147, "the same from each cell alone, µΩ·cm": [143, 147, 152], "the same from η of 0.2 to 0.6 eV, µΩ·cm": 147, "states at the Fermi level, per eV and atom": 0.52}, "PBEsol": {"the residual resistivity, in µΩ·cm": 141, "the same from each cell alone, µΩ·cm": [137, 141, 145], "the same from η of 0.2 to 0.6 eV, µΩ·cm": 140, "states at the Fermi level, per eV and atom": 0.56}, "LDA": {"the residual resistivity, in µΩ·cm": 139, "the same from each cell alone, µΩ·cm": [135, 139, 143], "the same from η of 0.2 to 0.6 eV, µΩ·cm": 138, "states at the Fermi level, per eV and atom": 0.57}}, "the methods' range, as % of their mean": 6, "each element's rough share of the states at the Fermi level within the atoms' spheres, in r²SCAN, %": {"W": 97, "C": 3}, "the relaxed cells, in PBEsol": {"density, g/cm³": 17.9, "shortest and typical distance from an atom of the first element to the nearest of the second, Å": {"C–C": [2.48, 3.06], "C–W": [2.0, 2.07], "W–W": [2.45, 2.63]}}, "the first cell": {"vectors, Å": [[12.484, 0.0, 0.0], [0.0, 12.484, 0.0], [0.0, 0.0, 12.484]], "atoms, Å": [["C", 1.12, 2.15, 9.3], ["C", 11.66, 10.03, 6.13], ["C", 11.45, 9.74, 9.68], ["C", 9.6, 5.08, 7.32], ["C", 3.93, 7.98, 7.03], ["C", 10.77, 7.96, 1.36], ["C", 4.65, 4.4, 11.07], ["C", 10.63, 11.28, 0.22], ["C", 10.77, 6.23, 3.58], ["C", 6.91, 8.41, 8.3], ["C", 12.46, 0.84, 5.32], ["C", 6.85, 6.71, 1.04], ["C", 6.61, 5.38, 7.44], ["C", 3.94, 0.09, 12.15], ["C", 2.31, 11.11, 7.71], ["C", 3.17, 0.63, 2.94], ["C", 8.01, 3.38, 9.26], ["C", 6.05, 6.55, 3.8], ["C", 9.48, 6.62, 10.69], ["C", 3.4, 5.12, 2.6], ["C", 11.14, 1.97, 10.43], ["C", 1.51, 10.81, 0.23], ["C", 8.64, 9.62, 4.97], ["C", 6.71, 11.96, 12.43], ["C", 9.16, 1.79, 2.64], ["C", 11.02, 3.99, 1.36], ["C", 1.59, 3.11, 0.2], ["C", 6.24, 0.77, 2.52], ["W", 2.59, 9.3, 6.19], ["W", 8.0, 5.69, 2.78], ["W", 9.86, 10.84, 10.48], ["W", 0.93, 10.5, 9.12], ["W", 3.67, 10.54, 9.25], ["W", 2.35, 7.83, 4.06], ["W", 0.09, 7.68, 0.14], ["W", 0.13, 8.02, 9.99], ["W", 7.36, 9.87, 9.86], ["W", 0.04, 9.46, 4.39], ["W", 3.76, 5.51, 9.52], ["W", 4.25, 5.41, 4.53], ["W", 5.45, 12.27, 8.9], ["W", 12.31, 6.79, 5.2], ["W", 1.37, 9.5, 1.85], ["W", 3.26, 4.22, 0.68], ["W", 1.59, 5.16, 3.71], ["W", 9.95, 8.29, 11.78], ["W", 10.94, 0.7, 6.97], ["W", 4.92, 7.84, 5.17], ["W", 9.38, 4.96, 9.46], ["W", 0.13, 12.22, 0.91], ["W", 7.51, 7.18, 10.0], ["W", 2.05, 12.01, 11.13], ["W", 6.76, 8.46, 12.14], ["W", 10.18, 0.7, 11.85], ["W", 10.19, 8.45, 6.22], ["W", 8.1, 5.66, 12.18], ["W", 6.47, 4.71, 9.7], ["W", 5.22, 6.19, 12.02], ["W", 6.21, 2.48, 5.46], ["W", 2.33, 9.26, 11.5], ["W", 12.41, 12.14, 3.51], ["W", 7.77, 0.4, 3.86], ["W", 4.15, 9.61, 3.21], ["W", 11.21, 4.27, 3.48], ["W", 3.76, 11.65, 6.38], ["W", 2.72, 6.23, 6.54], ["W", 0.46, 4.55, 6.33], ["W", 8.58, 11.98, 8.15], ["W", 0.29, 8.49, 7.19], ["W", 2.2, 6.57, 11.4], ["W", 5.44, 5.38, 2.07], ["W", 11.32, 2.02, 1.76], ["W", 8.55, 1.44, 6.27], ["W", 2.65, 6.89, 1.52], ["W", 1.51, 4.05, 10.74], ["W", 5.07, 10.88, 11.56], ["W", 9.56, 1.98, 9.08], ["W", 8.01, 9.7, 7.04], ["W", 4.93, 0.29, 4.09], ["W", 10.62, 3.38, 6.44], ["W", 11.57, 5.85, 10.81], ["W", 2.24, 0.93, 4.86], ["W", 4.26, 8.83, 0.65], ["W", 5.33, 9.61, 7.45], ["W", 10.86, 10.69, 7.88], ["W", 2.38, 3.58, 8.22], ["W", 10.17, 11.05, 4.89], ["W", 9.89, 12.27, 2.06], ["W", 9.99, 8.21, 9.06], ["W", 4.6, 1.35, 1.4], ["W", 6.76, 5.22, 5.27], ["W", 12.2, 10.25, 11.64], ["W", 0.76, 1.95, 7.0], ["W", 3.6, 3.01, 3.21], ["W", 2.81, 3.46, 5.64], ["W", 4.43, 2.76, 9.67], ["W", 2.7, 8.1, 8.79], ["W", 8.07, 2.84, 11.28], ["W", 10.35, 5.95, 1.27], ["W", 2.26, 11.01, 3.92], ["W", 3.1, 1.94, 11.68], ["W", 8.56, 8.11, 1.46], ["W", 8.84, 3.53, 1.43], ["W", 4.25, 1.59, 6.96], ["W", 6.32, 2.98, 2.83], ["W", 0.73, 11.51, 6.45], ["W", 7.99, 3.86, 7.21], ["W", 7.8, 0.03, 10.63], ["W", 5.39, 6.91, 8.01], ["W", 6.74, 1.86, 8.43], ["W", 11.23, 6.21, 7.78], ["W", 7.64, 1.06, 0.97], ["W", 3.16, 11.55, 1.36], ["W", 9.62, 5.73, 5.3], ["W", 5.64, 1.08, 11.32], ["W", 8.42, 10.72, 0.22], ["W", 11.97, 3.5, 9.04], ["W", 7.67, 7.74, 4.77], ["W", 10.66, 3.57, 11.75], ["W", 1.14, 5.92, 8.74], ["W", 4.91, 4.22, 7.21], ["W", 1.68, 1.72, 1.85], ["W", 2.53, 0.62, 8.72], ["W", 6.5, 12.27, 6.42], ["W", 8.3, 10.25, 2.96], ["W", 0.43, 4.89, 0.71], ["W", 0.0, 7.14, 2.63], ["W", 8.18, 6.78, 7.38], ["W", 0.34, 1.74, 11.7], ["W", 6.38, 10.22, 4.79], ["W", 5.89, 3.47, 12.48], ["W", 10.03, 8.1, 3.64], ["W", 4.76, 8.27, 10.41], ["W", 12.2, 0.48, 9.35], ["W", 0.52, 2.63, 4.14], ["W", 8.63, 3.31, 4.26], ["W", 6.02, 11.17, 1.87], ["W", 6.16, 8.23, 2.54], ["W", 10.5, 1.37, 4.34], ["W", 11.09, 9.9, 1.91]]}, "run_times": ["melting and quenching, on the learned potential PET-MAD-XS, 3 runs (140 atoms): 1,315 to 1,330 s each on 4 vCPUs (AMD EPYC).", "relaxations with the learned potential PET-MAD, and not DFT, 3 runs (140 atoms): 22 to 33 s each on 4 vCPUs (AMD EPYC).", "PBEsol relaxation, in VASP, 3 runs (140 atoms): 1,349 to 1,849 s each on 32 vCPUs (AMD EPYC, Intel Xeon).", "r²SCAN single point with optical matrix elements, in VASP, 3 runs (140 atoms): 1,011 to 1,133 s each on 32 vCPUs (AMD EPYC, Intel Xeon).", "PBEsol single point with optical matrix elements, in VASP, 3 runs (140 atoms): 576 to 1,004 s each on 32 vCPUs (AMD EPYC, Intel Xeon).", "LDA single point with optical matrix elements, in VASP, 3 runs (140 atoms): 607 to 953 s each on 32 vCPUs (AMD EPYC)."]}